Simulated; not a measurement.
{"formula": "BaSrSn", "space_group": "F-43m", "property": "band gap", "method": {"name": "HSE06, without phonons or spin–orbit coupling, but for the values that name the coupling", "program": "dft", "known_error": "In our tests on 27 semiconductors to which it gave under 1 eV, HSE06 missed the measured gap by 0.2 eV on average."}, "notes": ["The change that spin–orbit coupling makes to the gap is from HSE06 made self-consistent with it."], "caution": "The crystal's structure or ground state is in some doubt; see the notes after the results.", "structure": {"cell": {"a": 8.234}, "sites": [["Ba", "4a", 0, 0, 0], ["Sr", "4b", 0.5, 0.5, 0.5], ["Sn", "4c", 0.25, 0.25, 0.25]], "relaxed_in": "r²SCAN", "starting_structure": "a calculated one from the Open Quantum Materials Database"}, "values": {"band_gap_eV": 0.71, "gap_type": "direct", "valence_top_at": "X", "conduction_bottom_at": "X", "least_direct_gap_eV": 0.71, "band_gap_with_spin_orbit_eV": 0.66, "least_direct_gap_with_spin_orbit_eV": 0.66}, "ground_state": {"method": "r²SCAN", "program": "dft", "energy_above_hull_meV_per_atom": 68, "band_gap_eV": 0.52, "band_gap_with_spin_orbit_eV": 0.48, "magnetic_order": "none"}, "notes_on_the_results": {"notes": ["The remaining notes are on the crystal's structure and ground state.", "The crystal lies 68 meV per atom above another structure of this formula, one built by analogy with a form of BaCaSn, in space group Pnma."]}, "run_times": {"this_property": ["HSE06 single point with band energies, 2 runs (3 atoms): 4 s (3×3×3 k-mesh, bands at 1 k-point) and 7 s (5×5×5 k-mesh, bands at 3 k-points) on 16 vCPUs (AMD EPYC).", "HSE06+SOC single point with band energies (3 atoms, 3×3×3 k-mesh, bands at 1 k-point): 11 s on 16 vCPUs (AMD EPYC).", "Together these used 5.9 vCPU-minutes."]}}